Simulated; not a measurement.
{"formula": "Pd(SO4)2", "space_group": "C2/m", "property": "relaxed structure and formation energy", "method": {"name": "r²SCAN+rVV10", "program": "dft", "known_error": "On crystals of molecules or chains in our tests, it missed measured formation enthalpies by 0.07 eV per atom and volumes by 3% on average. Its competing phases and elements may have used any of our builds. Put on one zero, their energies agreed within 0.13 meV per atom in nine of ten, but about one magnetic run in fifty ended in another state."}, "notes": ["A learned potential took the relaxation's first steps, and DFT finished it. No distortion of lower symmetry was looked for, except any that an order of spins or orbitals brings, so the crystal may be unstable against one.", "The hull is built from a list of measured and predicted phases of these elements, in the same method. Most of those were relaxed by a learned potential and then loosely by DFT, which in a few left the potential's cell as it was.", "In our tests the cohesive energies of 22 transition metals missed by 0.4 eV per atom on average, and a compound carries its elements' errors in proportion.", "A label such as O1 counts that element's sites, in the structure's order.", "In our tests on compounds of Rh, Ir, Pd, Pt or Au with oxygen or a halogen, the gap in r²SCAN+rVV10 was typically 30 to 50% narrower than HSE06's, which may itself be too wide."], "caution": "Some of these results are doubtful; see the notes after them.", "values": {"formation_energy_eV_per_atom": -1.047, "energy_above_hull_meV_per_atom": 0, "cohesive_energy_eV_per_atom": 4.08, "band_gap_eV": 1.58, "gap_is_direct": false, "least_direct_gap_eV": 1.86, "density_g_per_cm3": 3.54, "volume_Å3_per_atom": 12.74, "magnetic_order": "none", "dimensions_of_bonding": 1, "is_polar": false, "nearest_neighbours_Å": {"S–O": 1.42, "Pd–O": 2.0}, "neighbours": {"Pd": "6 O (2 at 2.00 and 4 at 2.03 Å) [PdO₆ octahedron, angles 70 to 110°]", "S": "4 O (1 at 1.42, 1 at 1.51 and 2 at 1.52 Å)", "O1": "1 S at 1.51 Å and 1 Pd at 2.00 Å (S–O–Pd 133°)", "O2": "1 S at 1.42 Å", "O3": "1 S at 1.52 Å and 1 Pd at 2.03 Å (S–O–Pd 95°)"}, "lowest_mixture_of_other_formulas": [{"formula": "PdS2O7", "space_group": "P2_1/c", "share_of_atoms": 0.909, "formation_energy_eV_per_atom": -1.141, "structure_is_from": "the Materials Project"}, {"formula": "O2", "space_group": "C2/m", "share_of_atoms": 0.091, "formation_energy_eV_per_atom": -0.068, "structure_is_from": "the Materials Project"}], "energy_above_that_mixture_meV_per_atom": -3}, "structure": {"cell": {"a": 9.518, "b": 6.59, "c": 4.55, "beta": 100.8}, "sites": [["Pd", "2a", 0, 0, 0], ["S", "4i", 0.1966, 0, 0.6576], ["O", "4i", 0.1748, 0, 0.321], ["O", "4i", 0.3467, 0, 0.7636], ["O", "8j", 0.115, 0.1754, 0.7654]], "relaxed_in": "r²SCAN+rVV10", "before_relaxation": {"source": "a calculated one from the Alexandria database", "space_group": "C2/m", "cell": {"a": 10.374, "b": 7.298, "c": 4.626, "beta": 100.34}, "sites": [["Pd", "2a", 0, 0, 0], ["S", "4i", 0.1832, 0, 0.6548], ["O", "4i", 0.1634, 0, 0.3216], ["O", "4i", 0.3218, 0, 0.7556], ["O", "8j", 0.1087, 0.1602, 0.7645]]}}, "notes_on_the_results": {"notes": ["Through its 6 O, Pd shares edges with 2 S, and corners with 2 S. Through its 4 O, S shares an edge with 1 Pd, and a corner with 1 Pd.", "The strongest bonds, judged by their lengths, form chains, and the shortest contact between those is O–O at 3.00 Å.", "The formation energy is relative to fcc Pd (ferromagnetic in r²SCAN+rVV10, unlike the real metal; the moments lower that metal by about 10 meV per Pd atom), orthorhombic S₈ and O₂ molecules.", "Learned potentials relaxed some other structures of this formula and put them higher, and DFT didn't calculate them, so one may still be lower.", "No moments survive from a start with parallel spins.", "The band gap is indirect, from Γ to the zone-boundary point k = (1, 0, −0.5). The least direct gap lies at the zone-boundary point k = (1, 0, −0.5). Here k is in the reciprocal axes of the conventional cell."]}, "run_times": {"relaxation_and_ground_state": ["The learned potential PET-MAD, first guess at the structure, which DFT may not use (11 atoms): 12 s on 4 vCPUs (AMD EPYC).", "r²SCAN+rVV10 single point (11 atoms, 60 k-points, spin-polarised): 24 s on 4 vCPUs (AMD EPYC).", "r²SCAN+rVV10 relaxation, 2 runs (11 atoms): 8 s (288 k-points, 2 steps) and 13 s (60 k-points, 12 steps) on 16 vCPUs (AMD EPYC).", "r²SCAN+rVV10 single point with band energies (11 atoms, 64 k-points, bands at 137 k-points): 7 s on 16 vCPUs (AMD EPYC).", "r²SCAN+rVV10 single point with band energies, 2 runs (11 atoms, 64 k-points): 9 s (bands at 21 k-points) and 14 s (bands at 10 k-points) on 4 vCPUs (AMD EPYC).", "Together these used 11 vCPU-minutes."]}}